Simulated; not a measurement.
{"formula": "Sc3CrO6", "space_group": "R-3", "property": "relaxed structure and ground state", "method": {"name": "PBEsol", "program": "dft", "in_general": "The crystal is relaxed with density functional theory in a plane-wave PAW code, using PBEsol, a GGA functional, with spin. DFT starts from a learned potential's guess (PET-MAD or PET-OMat) where that lies near the starting structure, and from the starting structure too where the guess goes far. A few collinear magnetic orders are tried wherever a moment survives, and the relaxation keeps the starting symmetry unless such an order lowers it. All this is at 0 K, for perfectly ordered crystals, without zero-point energy, spin–orbit coupling, a Hubbard U or long-range dispersion forces."}, "structure": {"cell": {"a": 8.729, "c": 10.146}, "sites": [["Sc", "18f", 0.0431, 0.2676, 0.2042], ["Cr", "3a", 0, 0, 0], ["Cr", "3b", 0, 0, 0.5], ["O", "18f", 0.0248, 0.2083, 0.401], ["O", "18f", 0.0276, 0.1867, 0.8791]], "relaxed_in": "PBEsol", "starting_structure": "a calculated one from the Alexandria database", "before_relaxation": {"space_group": "R-3", "cell": {"a": 8.86, "c": 10.345}, "sites": [["Sc", "18f", 0.0423, 0.267, 0.2058], ["Cr", "3a", 0, 0, 0], ["Cr", "3b", 0, 0, 0.5], ["O", "18f", 0.025, 0.2104, 0.4011], ["O", "18f", 0.0273, 0.1868, 0.8772]]}}, "values": {"volume_Å3_per_atom": 11.16, "density_g_per_cm3": 4.21, "formation_energy_eV_per_atom": -3.232, "band_gap_eV": 1.93, "least_direct_gap_eV": 1.97, "magnetic_order": "antiferromagnetic", "net_spin_moment_μB_per_formula_unit": 0.0, "largest_atomic_spin_moment_μB": 2.34}, "notes_on_the_results": {"notes": ["Relaxed Sc₃CrO₆: space group R-3, 20 atoms in the primitive cell, 11.16 Å³ per atom, 4.21 g/cm³", "Neighbours: Sc has 6 O at 2.05 to 2.16 Å. Cr1 has 6 O at 1.96 Å [CrO₆ octahedron, angles 85 to 95°]. Cr2 has 6 O at 1.99 Å [CrO₆ octahedron, angles 83 to 97°]. O1 has 1 Cr at 1.99 Å and 3 Sc (1 at 2.05, 1 at 2.15 and 1 at 2.16 Å). O2 has 1 Cr at 1.96 Å and 3 Sc (1 at 2.08, 1 at 2.09 and 1 at 2.13 Å). The shortest Sc–Cr distance is 3.00 Å and Sc–Sc 3.21 Å.", "Formation energy: −3.232 eV per atom, from hcp Sc (space group P6_3/mmc), bcc Cr (space group Im-3m) and O₂ molecules.", "Magnetism: antiferromagnetic, with no net moment. Spins are opposed in half of the Cr1–Cr2 pairs at 5.07 Å and in half at 5.32 Å. The spins form (001) layers 1.7 Å apart, two up and two down. The moments within atomic spheres, whose radii are about 0.4 of each atom's shortest bond and so grow with it, are Cr1 ±2.26, Cr2 ±2.34 μB.", "This is the lowest state found from eight collinear starts. On the structure relaxed from parallel spins, rougher runs with fewer k-points give the states these energies in meV per Cr, by the share of pairs that are opposed: this order (half of Cr1–Cr2 at 5.07 Å, half at 5.32 Å, all of Cr1–Cr1 at 6.07 Å and all of Cr2–Cr2 at 6.07 Å), −2.1; none of Cr1–Cr2 at 5.07 Å, 2/3 at 5.32 Å, 2/3 of Cr1–Cr1 at 6.07 Å and 2/3 of Cr2–Cr2 at 6.07 Å, −1.5; all of Cr1–Cr2 at 5.07 Å, 1/3 at 5.32 Å, 2/3 of Cr1–Cr1 at 6.07 Å and 2/3 of Cr2–Cr2 at 6.07 Å, −1.2; parallel, 0. With the full k-points, and relaxed only where that promised a gain, this state lies 2.1 meV per Cr below parallel spins. Relaxing this order promised next to no gain, so its structure is the one to which the parallel start relaxed. The list leaves out further states, from −1.1 up.", "Band gap (PBEsol): 1.93 eV, indirect. The least direct gap is 1.97 eV. That is in the zone of the magnetic cell, which is twice as large as the crystal's primitive cell and folds its bands."]}, "run_times": {"this_calculation": ["The learned potential PET-OMat, first guess at the structure, which DFT may not use (20 atoms): 12 s on 4 vCPUs (AMD EPYC).", "PBEsol single point, 5 runs: from 4 s (20 atoms, 32 k-points, light settings) to 12 s (20 atoms, 54 k-points, spin-polarised) on 4 vCPUs, summing to 36 s.", "PBEsol single point, 10 runs (spin-polarised): from 5 s (20 atoms, 196 k-points) to 77 s (80 atoms, 54 k-points) on 16 vCPUs, summing to 3.8 min.", "PBEsol relaxation (20 atoms, 54 k-points, spin-polarised, 5 steps): 4 s on 16 vCPUs (AMD EPYC).", "PBEsol single point with band energies, 2 runs (40 atoms, 108 k-points, spin-polarised): 46 s (bands at 35 k-points) and 59 s (bands at 44 k-points) on 16 vCPUs (AMD EPYC).", "Together these used 93 vCPU-minutes."]}}